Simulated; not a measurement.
{"formula": "LaMnZr2N4", "space_group": "Cmcm", "property": "orbital make-up of the electronic states", "method": {"name": "r²SCAN, with Löwdin's projections of the states", "program": "our DFT code", "known_error": "In our tests on 61 crystals, our DFT code and VASP agreed within 0.05 eV on a centre and 1 point on a share nine times in ten, but another choice of orbitals often changes a share by 10 to 60% of itself, and typically moves a centre by 0.1 eV, or by 0.3 for an early metal's d and 0.7 for a metal's p."}, "notes": ["Our DFT code projects the states on free atoms' orbitals, made orthogonal by Löwdin's method, and our own script averages over energy, so counts and shares are approximate.", "A shell's centre is the mean energy of the middle 80% of its filled states, over all its element's atoms, and its marks are the means around their 10% and 90% points. Its count includes its share of the bonds, so a formally empty shell has one too.", "What a shell has below the lowest energy that is counted, as in the 2s bands of N, O and F, is left out, so its count can be short.", "Energies are from the Fermi level, and states are counted down to −12 eV. A shell may have gaps between its marks, so its centre is a mean and needn't be a level. Weight in a distant band can pull a mark far out, and the centre too.", "Densities of states are of both spins, and are converged to about 5%, except beside narrow peaks and in dips. Those at the Fermi level are averaged over about 0.1 eV, so beside a steep edge they take in its tail.", "The rest of the states lies in shells that aren't named, such as most elements' outer s, or in no orbital, as between the atoms. Most metals' empty p shells aren't projected on, so their neighbours' counts and shares take in part of that weight.", "The d shell of La is wide enough to take in part of the neighbours' states, so its weight in the filled states and at the Fermi level can be too high.", "The f shell of La is empty in the free atom, so its count is mixed in from other states, and its weight in the filled states and at the Fermi level depends much on the projection.", "The remaining notes are on the crystal's structure and ground state.", "r²SCAN can give a metal moments that are too large, or that the real one lacks, and can choose the wrong order."], "caution": "The crystal's structure or ground state is in some doubt; see the notes after the results.", "structure": {"cell": {"a": 3.311, "b": 11.245, "c": 11.273}, "sites": [["La", "4c", 0, 0.1017, 0.25], ["Mn", "4c", 0, 0.8349, 0.25], ["Zr", "8f", 0, 0.3693, 0.0465], ["N", "4a", 0, 0, 0], ["N", "4c", 0, 0.4325, 0.25], ["N", "8f", 0, 0.2675, 0.6116]], "relaxed_in": "r²SCAN", "starting_structure": "a calculated one from the Alexandria database"}, "values": {"filled_shells": {"La 5d": {"electrons_per_atom": 1.5, "centre_eV": -4.14, "lower_mark_eV": -6.1, "upper_mark_eV": -1.3}, "La 4f": {"electrons_per_atom": 0.3, "centre_eV": -2.8, "lower_mark_eV": -5.4, "upper_mark_eV": -0.5}, "Mn 3d": {"electrons_per_atom": 5.3, "centre_eV": -3.43, "lower_mark_eV": -5.9, "upper_mark_eV": -1.1}, "Zr 4d": {"electrons_per_atom": 2.3, "centre_eV": -4.1, "lower_mark_eV": -6.0, "upper_mark_eV": -0.8}, "N 2p": {"electrons_per_atom": 4.1, "centre_eV": -4.49, "lower_mark_eV": -6.0, "upper_mark_eV": -2.4}}, "states_at_the_fermi_level_per_eV_per_atom": 0.25, "mean_states_per_eV_per_atom_in_ranges_from_the_fermi_level": {"−1.5 to 0 eV": 0.26, "−0.3 to 0 eV": 0.21, "0 to 0.3 eV": 0.28, "0 to 1.5 eV": 0.38}, "shares_at_the_fermi_level_percent": {"Zr 4d": 44, "Mn 3d": 27, "N 2p": 14, "La 5d": 7, "La 4f": 5, "the rest": 3}, "states_at_the_fermi_level_per_eV_per_atom_of_its_element": {"La 5d": 0.14, "La 4f": 0.095, "Mn 3d": 0.53, "Zr 4d": 0.44, "N 2p": 0.069}}, "ground_state": {"method": "r²SCAN", "program": "our DFT code", "energy_above_hull_meV_per_atom": 24, "magnetic_order": "antiferromagnetic"}, "notes_on_the_results": {"notes": ["Within 1.5 eV of the Fermi level the density of states, per eV and atom and averaged over about 0.1 eV, is highest (0.56) at the upper end of that range. Within 1.5 eV of the Fermi level it is lowest (0.089) at −0.65 eV.", "The remaining notes are on the crystal's structure and ground state.", "In its magnetic order, a distortion shifts atoms by up to 0.02 Å, which is averaged out in the structure that is given."]}, "run_times": {"this_property": ["Our DFT code, r²SCAN single point with density of states (32 atoms, 168 k-points, 792-point k-mesh for the density of states, spin-polarised): 7.6 min on 16 vCPUs (Intel Xeon)."]}}